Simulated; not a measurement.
{"formula": "RbLiReCl6", "space_group": "P-31c", "property": "refractive index and optical absorption", "method": {"name": "r²SCAN+rVV10 by independent particles, moved to HSE06's gap, without excitons, local fields, phonons or spin–orbit coupling", "program": "dft", "known_error": "We have no test on magnets, and in our tests on 54 other crystals with direct gaps over 1.2 eV, it missed the refractive index measured below the gap by 3% on average."}, "notes": ["In a magnet one shift for all transitions is crude, and those within an ion's own shell, which colour many such crystals, are missing. If p, d or f levels of Re form a band edge, spin–orbit coupling mixes them, which can brighten a weak or forbidden transition, though not one that parity forbids, and can shrink the spread between polarisations.", "Spin–orbit coupling, which is left out, may change the gap and this spectrum.", "The onsets share the error of HSE06's gap. In our one test on a magnet of a 4d or 5d metal HSE06's gap was about 2 eV wider than the measured one, and in 44 magnetic insulators of 3d metals it missed by 0.7 eV on average.", "The remaining notes are on the crystal's structure and ground state.", "Without a U, the gap in r²SCAN+rVV10 of a compound with moments on an open d shell can be several times too narrow.", "With spin–orbit coupling a gap in r²SCAN+rVV10 is usually too narrow, so it needn't be nearer the real one than the gap without.", "The magnetic orders were compared without spin–orbit coupling, which is strong on Re, and can change which is lowest.", "r²SCAN+rVV10 can choose the wrong magnetic order, or give one to a crystal that really has none."], "caution": "Some of these results are doubtful; see the notes after them.", "structure": {"cell": {"a": 6.346, "c": 14.529}, "sites": [["Rb", "2b", 0, 0, 0], ["Li", "2c", "1/3", "2/3", 0.25], ["Re", "2d", "2/3", "1/3", 0.25], ["Cl", "12i", 0.0201, 0.373, 0.6559]], "relaxed_in": "r²SCAN+rVV10", "starting_structure": "a calculated one from the Alexandria database"}, "values": {"refractive_index_at_long_wavelengths": 1.77, "electronic_permittivity": 3.12, "refractive_index_at_589_nm": 1.81, "refractive_index_at_589_nm_by_polarisation": {"across c": 1.82, "along c": 1.8}, "birefringence_at_long_wavelengths": 0.013, "birefringence_at_589_nm": 0.022, "abbe_number": 22, "onset_of_direct_absorption_at_1_per_μm_eV": 3.23, "onset_above_band_gap_eV": 0.11, "onset_of_direct_absorption_at_10_per_μm_eV": 4.62, "direct_absorption_at_589_nm_per_μm": 0, "efficiency_of_an_ideal_solar_cell_0.5_μm_thick_by_direct_absorption_percent": 1.6}, "ground_state": {"method": "r²SCAN+rVV10", "program": "dft", "energy_above_hull_meV_per_atom": 36, "magnetic_order": "antiferromagnetic"}, "notes_on_the_results": {"notes": ["Every transition is moved up by 1.09 eV, which makes the least direct gap 3.12 eV, as in HSE06. That is also its band gap.", "The transition across r²SCAN+rVV10's least direct gap is forbidden or nearly so: its Kane energy 2|p|²/m is under 0.01 eV. The first transition at that point whose mean Kane energy is 1 eV or more lies 1.82 eV higher.", "Some polarisation reaches 1 per μm at 3.22 eV, and at 3.30 eV all of them do, a spread of 0.09 eV. By axis, it is first reached at 3.22 eV across c and 3.30 eV along c.", "Up to 10 eV, the mean ε₂, smoothed by 0.1 eV, has 6 peaks, of which the lowest in energy and the most prominent are 0.43 at 3.3 eV, 4.2 at 5.2 eV, 2.8 at 6.7 eV and 3.9 at 8.5 eV.", "Sunlight (AM1.5G) offers 1.3 mA/cm² above the band gap of 3.12 eV, of which a film 500 nm thick on a mirror, with no reflection at its front, absorbs 0.6. With only the radiative loss of a perfect absorber with that gap, a film's efficiency would be 1.6%.", "The order of its spins splits polarisations that the given structure makes alike, so the spread of the onsets is unsure, and the birefringence may owe something to that order.", "The remaining notes are on the crystal's structure and ground state.", "The ground state's band edges weren't searched for again with spin–orbit coupling, so its gap with that may be too wide."]}, "run_times": {"this_property": ["HSE06 single point with band energies (36 atoms, 6 k-points, bands at 9 k-points, spin-polarised): 2.8 min on 32 vCPUs (Intel Xeon).", "r²SCAN+rVV10 single point with independent-particle optics (36 atoms, 54 k-points, 337 bands, k·p interpolation between the k-points, spin-polarised): 5.8 min on 16 vCPUs (Intel Xeon).", "r²SCAN+rVV10 single point with independent-particle optics (36 atoms, 54 k-points, 1 k-point for the optics, 85 empty bands, spin-polarised): 2.0 min on 16 vCPUs (Intel Xeon).", "Together these used 3.6 vCPU-hours."]}}